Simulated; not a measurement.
{"material": "amorphous Zr₀.₇Ti₀.₃O₁.₇₁N₀.₁₉ on 4H-SiC", "family": "amorphous insulators on GaN and silicon carbide", "design": {"channel": "4H-SiC", "host": "Zr", "guest": "Ti", "share": 0.3, "nitrogen": 0.1}, "what": "one periodic stack of amorphous Zr₀.₇Ti₀.₃O₁.₇₁N₀.₁₉ and 4H-SiC(0001), with two interfaces", "formula": "Ti10Zr23C120H24N8O66Si120", "method": "Quenched from the melt with the learned potential PET-MAD, and partly relaxed in r²SCAN with the channel's inner planes held. The barriers use this stack's line-up, HSE06 edges for the channel, and dielectric-dependent PBE0 edges for the vibrating glass. The channel is two mirrored halves, whose backs are capped with hydrogen and face each other across a gap.", "check_against_measurements": {"summary": "Barriers for holes were compared with 18 photoemission values from three groups, mostly of simple oxides on GaN. A change of insulator within one group's values was 0.63 eV off, against 1.03 eV for predicting no change, but among the metal oxides alone it was hardly better than predicting no change. Barriers for electrons failed the same check (1.6 eV off, no better than no change), and oxynitrides, the interface's own dipole and the other properties are unchecked.", "properties": {"barrier for holes": {"bar": "missed, with an error in a change of 0.63 eV, where 0.5 was allowed and predicting no change gives 1.03", "least_change_taken_as_resolved": "0.65 eV"}}, "failed": {"barrier for electrons": "an error in a change of 1.63 eV, against a bar of 0.50 and 1.60 for predicting no change"}}, "known_limit": "Against 12 measured cases on GaN and SiC, ten of this method's conduction edges were within about 0.8 eV, as often high as low. MgO's was about 3 eV too low, and that of an oxide of Al and Ti 1.5 eV too high. So a change in the barrier for electrons between insulators was no better than predicting none.", "caveats": ["By our own rule, a cell is partly crystallised if its cations' strongest Bragg peak is over half a perfect crystal's. Glassy ones have 0.15 to 0.4 of it, and some lie between.", "The hybrid's gaps of these glasses can miss those of real films by about 2 eV either way. Silica's is 9.9 eV against a measured 8.9 (Afanas'ev and Stesmans, 2000), and MgO's barriers on GaN are 2.3 eV for holes and 0.1 for electrons, against a measured 1.2 and 2.8 (Supardan and colleagues, 2019)."], "quench_ps": 13.8, "partly_crystallised": false, "strongest_bragg_peak_of_the_cations": 0.357, "barriers_ev": {"electrons": -0.256, "holes": 1.572}, "r2scan_gap_at_one_k_point_ev": 2.054, "largest_force_left_ev_angstrom": 0.339, "structure_from_learned_potential": {"lattice_angstrom": [[9.228, 5.328, 0.0], [-9.228, 5.328, 0.0], [0.0, 0.0, 43.865]], "sites_fractional": [["Si", 0.0038, 0.5044, 0.625], ["Si", 0.1722, 0.8363, 0.6235], ["Si", 0.0034, 0.0048, 0.6243], ["Si", 0.1685, 0.3382, 0.6251], ["Si", 0.3393, 0.6732, 0.6267], ["Si", 0.3351, 0.1689, 0.6246], ["Si", 0.5019, 0.5048, 0.6258], ["Si", 0.6716, 0.8393, 0.627], ["Si", 0.5038, 0.0063, 0.6244], ["Si", 0.6704, 0.3399, 0.6256], ["Si", 0.837, 0.6719, 0.6259], ["Si", 0.8367, 0.1731, 0.6242], ["C", 0.171, 0.6692, 0.6107], ["C", 0.3364, 0.0038, 0.6099], ["C", 0.1687, 0.1705, 0.6107], ["C", 0.3364, 0.5044, 0.611], ["C", 0.5053, 0.8386, 0.611], ["C", 0.5026, 0.338, 0.6111], ["C", 0.6698, 0.6711, 0.612], ["C", 0.8362, 0.004, 0.6108], ["C", 0.67, 0.1735, 0.6107], ["C", 0.8364, 0.5057, 0.611], ["C", 0.0024, 0.8366, 0.6108], ["C", 0.0028, 0.338, 0.6102], ["Si", 0.1677, 0.6668, 0.5676], ["Si", 0.3339, 0.0005, 0.5672], ["Si", 0.1669, 0.1674, 0.5675], ["Si", 0.334, 0.5009, 0.5679], ["Si", 0.501, 0.8339, 0.5679], ["Si", 0.5005, 0.3343, 0.5677], ["Si", 0.667, 0.6674, 0.5681], ["Si", 0.8333, 0.0002, 0.5676], ["Si", 0.6671, 0.168, 0.5675], ["Si", 0.8336, 0.5011, 0.5677], ["Si", 0.9998, 0.8335, 0.5674], ["Si", 0.0006, 0.3343, 0.5674], ["C", 0.1667, 0.5, 0.5531], ["C", 0.3333, 0.8333, 0.5531], ["C", 0.1667, 1.0, 0.5531], ["C", 0.3333, 0.3333, 0.5531], ["C", 0.5, 0.6667, 0.5531], ["C", 0.5, 0.1667, 0.5531], ["C", 0.6667, 0.5, 0.5531], ["C", 0.8333, 0.8333, 0.5531], ["C", 0.6667, 1.0, 0.5531], ["C", 0.8333, 0.3333, 0.5531], ["C", 0.0, 0.6667, 0.5531], ["C", 0.0, 0.1667, 0.5531], ["Si", 0.1667, 0.5, 0.5099], ["Si", 0.3333, 0.8333, 0.5099], ["Si", 0.1667, 1.0, 0.5099], ["Si", 0.3333, 0.3333, 0.5099], ["Si", 0.5, 0.6667, 0.5099], ["Si", 0.5, 0.1667, 0.5099], ["Si", 0.6667, 0.5, 0.5099], ["Si", 0.8333, 0.8333, 0.5099], ["Si", 0.6667, 1.0, 0.5099], ["Si", 0.8333, 0.3333, 0.5099], ["Si", 0.0, 0.6667, 0.5099], ["Si", 0.0, 0.1667, 0.5099], ["C", 0.1667, 0.6667, 0.4956], ["C", 0.3333, 0.0, 0.4956], ["C", 0.1667, 0.1667, 0.4956], ["C", 0.3333, 0.5, 0.4956], ["C", 0.5, 0.8333, 0.4956], ["C", 0.5, 0.3333, 0.4956], ["C", 0.6667, 0.6667, 0.4956], ["C", 0.8333, 0.0, 0.4956], ["C", 0.6667, 0.1667, 0.4956], ["C", 0.8333, 0.5, 0.4956], ["C", 0.0, 0.8333, 0.4956], ["C", 0.0, 0.3333, 0.4956], ["Si", 0.1667, 0.6667, 0.4525], ["Si", 0.3333, 0.0, 0.4525], ["Si", 0.1667, 0.1667, 0.4525], ["Si", 0.3333, 0.5, 0.4525], ["Si", 0.5, 0.8333, 0.4525], ["Si", 0.5, 0.3333, 0.4525], ["Si", 0.6667, 0.6667, 0.4525], ["Si", 0.8333, 0.0, 0.4525], ["Si", 0.6667, 0.1667, 0.4525], ["Si", 0.8333, 0.5, 0.4525], ["Si", 0.0, 0.8333, 0.4525], ["Si", 0.0, 0.3333, 0.4525], ["C", 1.0, 0.5, 0.4383], ["C", 0.1667, 0.8333, 0.4383], ["C", 0.0, 0.0, 0.4383], ["C", 0.1667, 0.3333, 0.4383], ["C", 0.3333, 0.6667, 0.4383], ["C", 0.3333, 0.1667, 0.4383], ["C", 0.5, 0.5, 0.4383], ["C", 0.6667, 0.8333, 0.4383], ["C", 0.5, 1.0, 0.4383], ["C", 0.6667, 0.3333, 0.4383], ["C", 0.8333, 0.6667, 0.4383], ["C", 0.8333, 0.1667, 0.4383], ["Si", 1.0, 0.5, 0.3951], ["Si", 0.1667, 0.8333, 0.3951], ["Si", 0.0, 0.0, 0.3951], ["Si", 0.1667, 0.3333, 0.3951], ["Si", 0.3333, 0.6667, 0.3951], ["Si", 0.3333, 0.1667, 0.3951], ["Si", 0.5, 0.5, 0.3951], ["Si", 0.6667, 0.8333, 0.3951], ["Si", 0.5, 1.0, 0.3951], ["Si", 0.6667, 0.3333, 0.3951], ["Si", 0.8333, 0.6667, 0.3951], ["Si", 0.8333, 0.1667, 0.3951], ["C", 0.1667, 0.6667, 0.3808], ["C", 0.3333, 0.0, 0.3808], ["C", 0.1667, 0.1667, 0.3808], ["C", 0.3333, 0.5, 0.3808], ["C", 0.5, 0.8333, 0.3808], ["C", 0.5, 0.3333, 0.3808], ["C", 0.6667, 0.6667, 0.3808], ["C", 0.8333, 0.0, 0.3808], ["C", 0.6667, 0.1667, 0.3808], ["C", 0.8333, 0.5, 0.3808], ["C", 0.0, 0.8333, 0.3808], ["C", 0.0, 0.3333, 0.3808], ["H", 0.1667, 0.6667, 0.3564], ["H", 0.3333, 0.0, 0.3564], ["H", 0.1667, 0.1667, 0.3564], ["H", 0.3333, 0.5, 0.3564], ["H", 0.5, 0.8333, 0.3564], ["H", 0.5, 0.3333, 0.3564], ["H", 0.6667, 0.6667, 0.3564], ["H", 0.8333, 0.0, 0.3564], ["H", 0.6667, 0.1667, 0.3564], ["H", 0.8333, 0.5, 0.3564], ["H", 0.0, 0.8333, 0.3564], ["H", 0.0, 0.3333, 0.3564], ["Si", 0.0013, 0.4987, 0.9988], ["Si", 0.1631, 0.8347, 0.9979], ["Si", 0.9969, 0.9963, 0.0017], ["Si", 0.1668, 0.332, 0.0018], ["Si", 0.3346, 0.6694, 0.9991], ["Si", 0.3293, 0.1676, 0.9984], ["Si", 0.4972, 0.5021, 0.0003], ["Si", 0.6672, 0.8332, 0.9989], ["Si", 0.5006, 0.0017, 0.9976], ["Si", 0.6676, 0.3313, 0.9994], ["Si", 0.8305, 0.6656, 0.0012], ["Si", 0.8335, 0.1655, 0.0003], ["C", 0.1664, 0.668, 0.0129], ["C", 0.3332, 0.0016, 0.0123], ["C", 0.1652, 0.1646, 0.015], ["C", 0.3318, 0.5019, 0.0148], ["C", 0.5007, 0.8358, 0.0133], ["C", 0.4993, 0.3335, 0.0126], ["C", 0.664, 0.6663, 0.0145], ["C", 0.8318, 0.999, 0.0148], ["C", 0.6656, 0.165, 0.0139], ["C", 0.8336, 0.4979, 0.0138], ["C", 0.9986, 0.8315, 0.0151], ["C", 0.9996, 0.3331, 0.0142], ["Si", 0.1666, 0.6671, 0.0566], ["Si", 0.3335, 0.0003, 0.0564], ["Si", 0.1667, 0.1661, 0.0577], ["Si", 0.3333, 0.5009, 0.0576], ["Si", 0.5002, 0.8342, 0.0568], ["Si", 0.4999, 0.3331, 0.0567], ["Si", 0.666, 0.6668, 0.0574], ["Si", 0.8327, 0.9996, 0.0575], ["Si", 0.666, 0.1658, 0.0571], ["Si", 0.8335, 0.4993, 0.0571], ["Si", 0.0002, 0.833, 0.0576], ["Si", 0.9998, 0.3335, 0.0574], ["C", 0.1667, 0.5, 0.0716], ["C", 0.3333, 0.8333, 0.0716], ["C", 0.1667, 1.0, 0.0716], ["C", 0.3333, 0.3333, 0.0716], ["C", 0.5, 0.6667, 0.0716], ["C", 0.5, 0.1667, 0.0716], ["C", 0.6667, 0.5, 0.0716], ["C", 0.8333, 0.8333, 0.0716], ["C", 0.6667, 1.0, 0.0716], ["C", 0.8333, 0.3333, 0.0716], ["C", 0.0, 0.6667, 0.0716], ["C", 0.0, 0.1667, 0.0716], ["Si", 0.1667, 0.5, 0.1148], ["Si", 0.3333, 0.8333, 0.1148], ["Si", 0.1667, 1.0, 0.1148], ["Si", 0.3333, 0.3333, 0.1148], ["Si", 0.5, 0.6667, 0.1148], ["Si", 0.5, 0.1667, 0.1148], ["Si", 0.6667, 0.5, 0.1148], ["Si", 0.8333, 0.8333, 0.1148], ["Si", 0.6667, 1.0, 0.1148], ["Si", 0.8333, 0.3333, 0.1148], ["Si", 0.0, 0.6667, 0.1148], ["Si", 0.0, 0.1667, 0.1148], ["C", 0.1667, 0.6667, 0.1292], ["C", 0.3333, 0.0, 0.1292], ["C", 0.1667, 0.1667, 0.1292], ["C", 0.3333, 0.5, 0.1292], ["C", 0.5, 0.8333, 0.1292], ["C", 0.5, 0.3333, 0.1292], ["C", 0.6667, 0.6667, 0.1292], ["C", 0.8333, 0.0, 0.1292], ["C", 0.6667, 0.1667, 0.1292], ["C", 0.8333, 0.5, 0.1292], ["C", 0.0, 0.8333, 0.1292], ["C", 0.0, 0.3333, 0.1292], ["Si", 0.1667, 0.6667, 0.1722], ["Si", 0.3333, 0.0, 0.1722], ["Si", 0.1667, 0.1667, 0.1722], ["Si", 0.3333, 0.5, 0.1722], ["Si", 0.5, 0.8333, 0.1722], ["Si", 0.5, 0.3333, 0.1722], ["Si", 0.6667, 0.6667, 0.1722], ["Si", 0.8333, 0.0, 0.1722], ["Si", 0.6667, 0.1667, 0.1722], ["Si", 0.8333, 0.5, 0.1722], ["Si", 0.0, 0.8333, 0.1722], ["Si", 0.0, 0.3333, 0.1722], ["C", 1.0, 0.5, 0.1864], ["C", 0.1667, 0.8333, 0.1864], ["C", 0.0, 0.0, 0.1864], ["C", 0.1667, 0.3333, 0.1864], ["C", 0.3333, 0.6667, 0.1864], ["C", 0.3333, 0.1667, 0.1864], ["C", 0.5, 0.5, 0.1864], ["C", 0.6667, 0.8333, 0.1864], ["C", 0.5, 1.0, 0.1864], ["C", 0.6667, 0.3333, 0.1864], ["C", 0.8333, 0.6667, 0.1864], ["C", 0.8333, 0.1667, 0.1864], ["Si", 1.0, 0.5, 0.2296], ["Si", 0.1667, 0.8333, 0.2296], ["Si", 0.0, 0.0, 0.2296], ["Si", 0.1667, 0.3333, 0.2296], ["Si", 0.3333, 0.6667, 0.2296], ["Si", 0.3333, 0.1667, 0.2296], ["Si", 0.5, 0.5, 0.2296], ["Si", 0.6667, 0.8333, 0.2296], ["Si", 0.5, 1.0, 0.2296], ["Si", 0.6667, 0.3333, 0.2296], ["Si", 0.8333, 0.6667, 0.2296], ["Si", 0.8333, 0.1667, 0.2296], ["C", 0.1667, 0.6667, 0.244], ["C", 0.3333, 0.0, 0.244], ["C", 0.1667, 0.1667, 0.244], ["C", 0.3333, 0.5, 0.244], ["C", 0.5, 0.8333, 0.244], ["C", 0.5, 0.3333, 0.244], ["C", 0.6667, 0.6667, 0.244], ["C", 0.8333, 0.0, 0.244], ["C", 0.6667, 0.1667, 0.244], ["C", 0.8333, 0.5, 0.244], ["C", 0.0, 0.8333, 0.244], ["C", 0.0, 0.3333, 0.244], ["H", 0.1667, 0.6667, 0.2684], ["H", 0.3333, 0.0, 0.2684], ["H", 0.1667, 0.1667, 0.2684], ["H", 0.3333, 0.5, 0.2684], ["H", 0.5, 0.8333, 0.2684], ["H", 0.5, 0.3333, 0.2684], ["H", 0.6667, 0.6667, 0.2684], ["H", 0.8333, 0.0, 0.2684], ["H", 0.6667, 0.1667, 0.2684], ["H", 0.8333, 0.5, 0.2684], ["H", 0.0, 0.8333, 0.2684], ["H", 0.0, 0.3333, 0.2684], ["O", 0.7928, 0.5182, 0.9053], ["O", 0.9149, 0.675, 0.8574], ["Zr", 0.0535, 0.869, 0.6903], ["O", 0.0145, 0.1287, 0.9179], ["Zr", 0.8024, 0.9821, 0.7592], ["O", 0.935, 0.9269, 0.7827], ["O", 0.6716, 0.3127, 0.9617], ["O", 0.2028, 0.9823, 0.7863], ["O", 0.9833, 0.686, 0.7174], ["O", 0.5663, 0.188, 0.9018], ["O", 0.7274, 0.0243, 0.9072], ["Zr", 0.364, 0.7009, 0.7576], ["O", 0.9722, 0.1788, 0.732], ["N", 0.1565, 0.8399, 0.9587], ["Zr", 0.0833, 0.0389, 0.82], ["O", 0.0326, 0.4113, 0.7846], ["O", 0.8443, 0.6806, 0.6649], ["Zr", 0.5294, 0.6867, 0.9285], ["O", 0.4187, 0.8862, 0.7303], ["Zr", 0.6925, 0.5886, 0.8786], ["O", 0.9884, 0.9877, 0.9643], ["O", 0.5789, 0.1534, 0.7762], ["Ti", 0.2023, 0.8061, 0.8096], ["O", 0.6102, 0.8585, 0.7795], ["O", 0.3927, 0.6019, 0.7921], ["O", 0.3383, 0.1708, 0.6616], ["Zr", 0.8694, 0.0545, 0.6916], ["O", 0.8151, 0.1337, 0.7898], ["O", 0.4411, 0.5589, 0.8517], ["Zr", 0.7367, 0.2908, 0.8684], ["N", 0.8432, 0.3652, 0.7308], ["Ti", 0.6742, 0.1838, 0.9349], ["Zr", 0.6184, 0.0353, 0.8119], ["Ti", 0.7613, 0.956, 0.8694], ["O", 0.4009, 0.9014, 0.7983], ["O", 0.0046, 0.4936, 0.9607], ["Zr", 0.3763, 0.1179, 0.8695], ["O", 0.1944, 0.9367, 0.8445], ["Zr", 0.0359, 0.3286, 0.9298], ["Zr", 0.2729, 0.3783, 0.8675], ["O", 0.1934, 0.5175, 0.7307], ["Zr", 0.9533, 0.6391, 0.9342], ["O", 0.6462, 0.4124, 0.852], ["O", 0.9906, 0.7113, 0.7978], ["Ti", 0.098, 0.7665, 0.8725], ["O", 0.3108, 0.1755, 0.9608], ["O", 0.5394, 0.1259, 0.8438], ["Zr", 0.2993, 0.4969, 0.6923], ["Zr", 0.8566, 0.4956, 0.6939], ["Ti", 0.9733, 0.2884, 0.8187], ["O", 0.2784, 0.2081, 0.8443], ["O", 0.3543, 0.3671, 0.7139], ["Zr", 0.8084, 0.5442, 0.8166], ["O", 0.1725, 0.3302, 0.9646], ["O", 0.843, 0.1745, 0.6614], ["O", 0.4786, 0.505, 0.963], ["Zr", 0.3176, 0.8225, 0.9307], ["O", 0.8492, 0.3056, 0.9088], ["O", 0.0904, 0.3586, 0.8532], ["Zr", 0.476, 0.3148, 0.6917], ["O", 0.1744, 0.6952, 0.8421], ["O", 0.5049, 0.0094, 0.9589], ["O", 0.2972, 0.2104, 0.9027], ["O", 0.7897, 0.1403, 0.8485], ["O", 0.6741, 0.3549, 0.6633], ["O", 0.1822, 0.9639, 0.7272], ["Zr", 0.5065, 0.8643, 0.6893], ["O", 0.1686, 0.3447, 0.6623], ["O", 0.6708, 0.4933, 0.713], ["O", 0.864, 0.3962, 0.8306], ["O", 0.5019, 0.5063, 0.6642], ["Ti", 0.3459, 0.359, 0.9338], ["O", 0.1292, 0.6689, 0.9057], ["O", 0.6978, 0.9927, 0.719], ["O", 0.4957, 0.6791, 0.7189], ["Ti", 0.5389, 0.6832, 0.8207], ["O", 0.199, 0.7509, 0.766], ["Ti", 0.8274, 0.004, 0.9403], ["O", 0.2775, 0.9533, 0.9005], ["O", 0.5143, 0.493, 0.9074], ["O", 0.004, 0.0029, 0.6628], ["N", 0.6849, 0.8476, 0.6671], ["O", 0.8269, 0.6584, 0.9645], ["Zr", 0.6844, 0.6933, 0.6991], ["O", 0.4434, 0.7797, 0.9055], ["O", 0.9267, 0.9809, 0.8525], ["O", 0.6069, 0.8669, 0.8407], ["Zr", 0.1377, 0.0113, 0.9298], ["O", 0.9939, 0.5033, 0.6621], ["N", 0.2449, 0.4307, 0.9121], ["Zr", 0.3723, 0.0123, 0.7558], ["O", 0.703, 0.4589, 0.7775], ["O", 0.507, 0.0108, 0.6615], ["Ti", 0.0111, 0.3634, 0.7455], ["O", 0.489, 0.1998, 0.7281], ["O", 0.0822, 0.2086, 0.8055], ["Ti", 0.6663, 0.3189, 0.7507], ["O", 0.6931, 0.6561, 0.8247], ["N", 0.835, 0.1637, 0.9606], ["O", 0.1716, 0.8401, 0.6606], ["N", 0.8643, 0.8576, 0.7213], ["O", 0.999, 0.826, 0.9079], ["N", 0.3521, 0.6808, 0.6656], ["Zr", 0.0202, 0.8219, 0.7574], ["O", 0.7004, 0.7769, 0.8932], ["O", 0.3489, 0.6848, 0.9614], ["N", 0.6748, 0.8338, 0.9598]]}, "structure_after_r2scan": {"lattice_angstrom": [[9.228, 5.328, 0.0], [-9.228, 5.328, 0.0], [0.0, 0.0, 43.865]], "sites_fractional": [["Si", 0.0008, 0.501, 0.6249], ["Si", 0.1702, 0.8337, 0.6234], ["Si", 0.0023, 0.0015, 0.6239], ["Si", 0.166, 0.3345, 0.6247], ["Si", 0.3357, 0.6685, 0.6264], ["Si", 0.334, 0.1663, 0.6244], ["Si", 0.4992, 0.5003, 0.6255], ["Si", 0.6692, 0.8357, 0.6263], ["Si", 0.5014, 0.0026, 0.6242], ["Si", 0.6677, 0.3352, 0.6251], ["Si", 0.8349, 0.668, 0.6252], ["Si", 0.8348, 0.1701, 0.6238], ["C", 0.1683, 0.6663, 0.6107], ["C", 0.3348, 0.0012, 0.6099], ["C", 0.1675, 0.1678, 0.6107], ["C", 0.3342, 0.5008, 0.6109], ["C", 0.5026, 0.8352, 0.6109], ["C", 0.5009, 0.3348, 0.6109], ["C", 0.6674, 0.6674, 0.6118], ["C", 0.8352, 0.0015, 0.6107], ["C", 0.6678, 0.1695, 0.6105], ["C", 0.8341, 0.5019, 0.6108], ["C", 0.0009, 0.8339, 0.6105], ["C", 0.001, 0.3355, 0.6101], ["Si", 0.1672, 0.6662, 0.5676], ["Si", 0.3337, 0.0001, 0.5671], ["Si", 0.1667, 0.1669, 0.5674], ["Si", 0.3336, 0.5003, 0.5677], ["Si", 0.5005, 0.8333, 0.5678], ["Si", 0.5002, 0.3337, 0.5676], ["Si", 0.6665, 0.6666, 0.5679], ["Si", 0.8333, 0.9999, 0.5675], ["Si", 0.6667, 0.1672, 0.5674], ["Si", 0.8333, 0.5003, 0.5676], ["Si", 0.9997, 0.8331, 0.5673], ["Si", 0.0003, 0.3339, 0.5673], ["C", 0.1667, 0.5, 0.5531], ["C", 0.3333, 0.8333, 0.5531], ["C", 0.1667, 1.0, 0.5531], ["C", 0.3333, 0.3333, 0.5531], ["C", 0.5, 0.6667, 0.5531], ["C", 0.5, 0.1667, 0.5531], ["C", 0.6667, 0.5, 0.5531], ["C", 0.8333, 0.8333, 0.5531], ["C", 0.6667, 1.0, 0.5531], ["C", 0.8333, 0.3333, 0.5531], ["C", 0.0, 0.6667, 0.5531], ["C", 0.0, 0.1667, 0.5531], ["Si", 0.1667, 0.5, 0.5099], ["Si", 0.3333, 0.8333, 0.5099], ["Si", 0.1667, 1.0, 0.5099], ["Si", 0.3333, 0.3333, 0.5099], ["Si", 0.5, 0.6667, 0.5099], ["Si", 0.5, 0.1667, 0.5099], ["Si", 0.6667, 0.5, 0.5099], ["Si", 0.8333, 0.8333, 0.5099], ["Si", 0.6667, 1.0, 0.5099], ["Si", 0.8333, 0.3333, 0.5099], ["Si", 0.0, 0.6667, 0.5099], ["Si", 0.0, 0.1667, 0.5099], ["C", 0.1667, 0.6667, 0.4956], ["C", 0.3333, 0.0, 0.4956], ["C", 0.1667, 0.1667, 0.4956], ["C", 0.3333, 0.5, 0.4956], ["C", 0.5, 0.8333, 0.4956], ["C", 0.5, 0.3333, 0.4956], ["C", 0.6667, 0.6667, 0.4956], ["C", 0.8333, 0.0, 0.4956], ["C", 0.6667, 0.1667, 0.4956], ["C", 0.8333, 0.5, 0.4956], ["C", 0.0, 0.8333, 0.4956], ["C", 0.0, 0.3333, 0.4956], ["Si", 0.1667, 0.6667, 0.4525], ["Si", 0.3333, 0.0, 0.4525], ["Si", 0.1667, 0.1667, 0.4525], ["Si", 0.3333, 0.5, 0.4525], ["Si", 0.5, 0.8333, 0.4525], ["Si", 0.5, 0.3333, 0.4525], ["Si", 0.6667, 0.6667, 0.4525], ["Si", 0.8333, 0.0, 0.4525], ["Si", 0.6667, 0.1667, 0.4525], ["Si", 0.8333, 0.5, 0.4525], ["Si", 0.0, 0.8333, 0.4525], ["Si", 0.0, 0.3333, 0.4525], ["C", 1.0, 0.5, 0.4383], ["C", 0.1667, 0.8333, 0.4383], ["C", 0.0, 0.0, 0.4383], ["C", 0.1667, 0.3333, 0.4383], ["C", 0.3333, 0.6667, 0.4383], ["C", 0.3333, 0.1667, 0.4383], ["C", 0.5, 0.5, 0.4383], ["C", 0.6667, 0.8333, 0.4383], ["C", 0.5, 1.0, 0.4383], ["C", 0.6667, 0.3333, 0.4383], ["C", 0.8333, 0.6667, 0.4383], ["C", 0.8333, 0.1667, 0.4383], ["Si", 1.0, 0.5, 0.3951], ["Si", 0.1667, 0.8333, 0.3951], ["Si", 0.0, 0.0, 0.3951], ["Si", 0.1667, 0.3333, 0.3951], ["Si", 0.3333, 0.6667, 0.3951], ["Si", 0.3333, 0.1667, 0.3951], ["Si", 0.5, 0.5, 0.3951], ["Si", 0.6667, 0.8333, 0.3951], ["Si", 0.5, 1.0, 0.3951], ["Si", 0.6667, 0.3333, 0.3951], ["Si", 0.8333, 0.6667, 0.3951], ["Si", 0.8333, 0.1667, 0.3951], ["C", 0.1667, 0.6667, 0.3808], ["C", 0.3333, 0.0, 0.3808], ["C", 0.1667, 0.1667, 0.3808], ["C", 0.3333, 0.5, 0.3808], ["C", 0.5, 0.8333, 0.3808], ["C", 0.5, 0.3333, 0.3808], ["C", 0.6667, 0.6667, 0.3808], ["C", 0.8333, 0.0, 0.3808], ["C", 0.6667, 0.1667, 0.3808], ["C", 0.8333, 0.5, 0.3808], ["C", 0.0, 0.8333, 0.3808], ["C", 0.0, 0.3333, 0.3808], ["H", 0.1667, 0.6667, 0.3564], ["H", 0.3333, 0.0, 0.3564], ["H", 0.1667, 0.1667, 0.3564], ["H", 0.3333, 0.5, 0.3564], ["H", 0.5, 0.8333, 0.3564], ["H", 0.5, 0.3333, 0.3564], ["H", 0.6667, 0.6667, 0.3564], ["H", 0.8333, 0.0, 0.3564], ["H", 0.6667, 0.1667, 0.3564], ["H", 0.8333, 0.5, 0.3564], ["H", 0.0, 0.8333, 0.3564], ["H", 0.0, 0.3333, 0.3564], ["Si", 0.9999, 0.4968, 0.9993], ["Si", 0.1641, 0.8338, 0.9978], ["Si", 0.9969, 0.995, 0.0012], ["Si", 0.1657, 0.3312, 0.002], ["Si", 0.3336, 0.6674, 0.9991], ["Si", 0.3279, 0.1657, 0.9988], ["Si", 0.4948, 0.4999, 0.0007], ["Si", 0.6668, 0.8308, 0.9984], ["Si", 0.4992, 0.9992, 0.9989], ["Si", 0.6649, 0.331, 0.0003], ["Si", 0.8302, 0.665, 0.0017], ["Si", 0.8319, 0.1628, 0.0001], ["C", 0.1655, 0.6664, 0.0129], ["C", 0.3325, 0.0003, 0.0127], ["C", 0.1638, 0.1635, 0.0149], ["C", 0.3303, 0.5004, 0.0151], ["C", 0.5004, 0.8335, 0.0133], ["C", 0.4971, 0.3321, 0.0131], ["C", 0.6631, 0.6646, 0.0145], ["C", 0.8315, 0.9972, 0.0144], ["C", 0.6653, 0.1644, 0.0141], ["C", 0.8325, 0.4971, 0.0141], ["C", 0.9992, 0.8313, 0.015], ["C", 0.9979, 0.3309, 0.0142], ["Si", 0.1664, 0.6668, 0.0566], ["Si", 0.333, 1.0, 0.0566], ["Si", 0.1662, 0.1657, 0.0576], ["Si", 0.3328, 0.5007, 0.0577], ["Si", 0.5003, 0.8334, 0.0568], ["Si", 0.4993, 0.3328, 0.057], ["Si", 0.6657, 0.6666, 0.0574], ["Si", 0.8326, 0.9992, 0.0574], ["Si", 0.6662, 0.1657, 0.0573], ["Si", 0.8334, 0.4992, 0.0573], ["Si", 0.0004, 0.8331, 0.0575], ["Si", 0.9993, 0.3329, 0.0574], ["C", 0.1667, 0.5, 0.0716], ["C", 0.3333, 0.8333, 0.0716], ["C", 0.1667, 1.0, 0.0716], ["C", 0.3333, 0.3333, 0.0716], ["C", 0.5, 0.6667, 0.0716], ["C", 0.5, 0.1667, 0.0716], ["C", 0.6667, 0.5, 0.0716], ["C", 0.8333, 0.8333, 0.0716], ["C", 0.6667, 1.0, 0.0716], ["C", 0.8333, 0.3333, 0.0716], ["C", 0.0, 0.6667, 0.0716], ["C", 0.0, 0.1667, 0.0716], ["Si", 0.1667, 0.5, 0.1148], ["Si", 0.3333, 0.8333, 0.1148], ["Si", 0.1667, 1.0, 0.1148], ["Si", 0.3333, 0.3333, 0.1148], ["Si", 0.5, 0.6667, 0.1148], ["Si", 0.5, 0.1667, 0.1148], ["Si", 0.6667, 0.5, 0.1148], ["Si", 0.8333, 0.8333, 0.1148], ["Si", 0.6667, 1.0, 0.1148], ["Si", 0.8333, 0.3333, 0.1148], ["Si", 0.0, 0.6667, 0.1148], ["Si", 0.0, 0.1667, 0.1148], ["C", 0.1667, 0.6667, 0.1292], ["C", 0.3333, 0.0, 0.1292], ["C", 0.1667, 0.1667, 0.1292], ["C", 0.3333, 0.5, 0.1292], ["C", 0.5, 0.8333, 0.1292], ["C", 0.5, 0.3333, 0.1292], ["C", 0.6667, 0.6667, 0.1292], ["C", 0.8333, 0.0, 0.1292], ["C", 0.6667, 0.1667, 0.1292], ["C", 0.8333, 0.5, 0.1292], ["C", 0.0, 0.8333, 0.1292], ["C", 0.0, 0.3333, 0.1292], ["Si", 0.1667, 0.6667, 0.1722], ["Si", 0.3333, 0.0, 0.1722], ["Si", 0.1667, 0.1667, 0.1722], ["Si", 0.3333, 0.5, 0.1722], ["Si", 0.5, 0.8333, 0.1722], ["Si", 0.5, 0.3333, 0.1722], ["Si", 0.6667, 0.6667, 0.1722], ["Si", 0.8333, 0.0, 0.1722], ["Si", 0.6667, 0.1667, 0.1722], ["Si", 0.8333, 0.5, 0.1722], ["Si", 0.0, 0.8333, 0.1722], ["Si", 0.0, 0.3333, 0.1722], ["C", 1.0, 0.5, 0.1864], ["C", 0.1667, 0.8333, 0.1864], ["C", 0.0, 0.0, 0.1864], ["C", 0.1667, 0.3333, 0.1864], ["C", 0.3333, 0.6667, 0.1864], ["C", 0.3333, 0.1667, 0.1864], ["C", 0.5, 0.5, 0.1864], ["C", 0.6667, 0.8333, 0.1864], ["C", 0.5, 1.0, 0.1864], ["C", 0.6667, 0.3333, 0.1864], ["C", 0.8333, 0.6667, 0.1864], ["C", 0.8333, 0.1667, 0.1864], ["Si", 1.0, 0.5, 0.2296], ["Si", 0.1667, 0.8333, 0.2296], ["Si", 0.0, 0.0, 0.2296], ["Si", 0.1667, 0.3333, 0.2296], ["Si", 0.3333, 0.6667, 0.2296], ["Si", 0.3333, 0.1667, 0.2296], ["Si", 0.5, 0.5, 0.2296], ["Si", 0.6667, 0.8333, 0.2296], ["Si", 0.5, 1.0, 0.2296], ["Si", 0.6667, 0.3333, 0.2296], ["Si", 0.8333, 0.6667, 0.2296], ["Si", 0.8333, 0.1667, 0.2296], ["C", 0.1667, 0.6667, 0.244], ["C", 0.3333, 0.0, 0.244], ["C", 0.1667, 0.1667, 0.244], ["C", 0.3333, 0.5, 0.244], ["C", 0.5, 0.8333, 0.244], ["C", 0.5, 0.3333, 0.244], ["C", 0.6667, 0.6667, 0.244], ["C", 0.8333, 0.0, 0.244], ["C", 0.6667, 0.1667, 0.244], ["C", 0.8333, 0.5, 0.244], ["C", 0.0, 0.8333, 0.244], ["C", 0.0, 0.3333, 0.244], ["H", 0.1667, 0.6667, 0.2684], ["H", 0.3333, 0.0, 0.2684], ["H", 0.1667, 0.1667, 0.2684], ["H", 0.3333, 0.5, 0.2684], ["H", 0.5, 0.8333, 0.2684], ["H", 0.5, 0.3333, 0.2684], ["H", 0.6667, 0.6667, 0.2684], ["H", 0.8333, 0.0, 0.2684], ["H", 0.6667, 0.1667, 0.2684], ["H", 0.8333, 0.5, 0.2684], ["H", 0.0, 0.8333, 0.2684], ["H", 0.0, 0.3333, 0.2684], ["O", 0.7932, 0.5097, 0.9118], ["O", 0.8877, 0.6158, 0.8583], ["Zr", 0.0425, 0.8542, 0.6895], ["O", 0.0272, 0.1348, 0.917], ["Zr", 0.7952, 0.9584, 0.756], ["O", 0.9299, 0.9065, 0.781], ["O", 0.6633, 0.3153, 0.9626], ["O", 0.1943, 0.9524, 0.7871], ["O", 0.9732, 0.669, 0.7165], ["O", 0.5666, 0.1292, 0.9039], ["O", 0.7506, 0.9956, 0.902], ["Zr", 0.3671, 0.6865, 0.758], ["O", 0.965, 0.1617, 0.7314], ["N", 0.1618, 0.8387, 0.9584], ["Zr", 0.0735, 0.002, 0.8198], ["O", 0.0114, 0.3779, 0.7855], ["O", 0.841, 0.6739, 0.664], ["Zr", 0.5294, 0.6745, 0.9291], ["O", 0.4058, 0.8643, 0.7293], ["Zr", 0.6712, 0.5265, 0.8822], ["O", 0.9893, 0.986, 0.9634], ["O", 0.559, 0.1076, 0.7768], ["Ti", 0.183, 0.7679, 0.8088], ["O", 0.5962, 0.8379, 0.7731], ["O", 0.3923, 0.569, 0.7899], ["O", 0.3383, 0.1679, 0.6615], ["Zr", 0.8631, 0.0462, 0.6897], ["O", 0.8025, 0.1, 0.7889], ["O", 0.3662, 0.4782, 0.8512], ["Zr", 0.7277, 0.2144, 0.8699], ["N", 0.8339, 0.3419, 0.7305], ["Ti", 0.6731, 0.183, 0.9391], ["Zr", 0.5984, 0.9796, 0.81], ["Ti", 0.7433, 0.8927, 0.8668], ["O", 0.3789, 0.8415, 0.7964], ["O", 0.0015, 0.4894, 0.9611], ["Zr", 0.3957, 0.1152, 0.8701], ["O", 0.1655, 0.8829, 0.8431], ["Zr", 0.0344, 0.332, 0.9305], ["Zr", 0.1998, 0.3013, 0.8698], ["O", 0.1849, 0.4967, 0.731], ["Zr", 0.9614, 0.6464, 0.9361], ["O", 0.5968, 0.3192, 0.8649], ["O", 0.9688, 0.6774, 0.7969], ["Ti", 0.0758, 0.7228, 0.8707], ["O", 0.3082, 0.17, 0.9611], ["O", 0.5157, 0.0575, 0.844], ["Zr", 0.2939, 0.4859, 0.692], ["Zr", 0.8465, 0.4775, 0.6937], ["Ti", 0.9436, 0.2448, 0.8181], ["O", 0.255, 0.1575, 0.8464], ["O", 0.3468, 0.3528, 0.7136], ["Zr", 0.7969, 0.5063, 0.816], ["O", 0.1694, 0.3307, 0.9648], ["O", 0.8392, 0.1715, 0.6611], ["O", 0.4732, 0.5013, 0.9636], ["Zr", 0.3272, 0.824, 0.9299], ["O", 0.8402, 0.2888, 0.9101], ["O", 0.017, 0.3009, 0.8592], ["Zr", 0.4731, 0.3036, 0.6927], ["O", 0.1423, 0.6432, 0.8397], ["O", 0.5059, 0.006, 0.9604], ["O", 0.2933, 0.2015, 0.9031], ["O", 0.7659, 0.0733, 0.8444], ["O", 0.6687, 0.3447, 0.6629], ["O", 0.1715, 0.946, 0.727], ["Zr", 0.4989, 0.8548, 0.6885], ["O", 0.1638, 0.3377, 0.662], ["O", 0.6663, 0.4874, 0.711], ["O", 0.8132, 0.3346, 0.8297], ["O", 0.4972, 0.4984, 0.664], ["Ti", 0.3348, 0.3482, 0.9341], ["O", 0.1316, 0.6602, 0.9059], ["O", 0.6916, 0.9833, 0.7174], ["O", 0.4876, 0.6657, 0.7179], ["Ti", 0.4936, 0.6015, 0.8249], ["O", 0.1796, 0.7289, 0.7636], ["Ti", 0.8342, 0.0002, 0.9394], ["O", 0.285, 0.9547, 0.9014], ["O", 0.5052, 0.4725, 0.911], ["O", 0.0007, 0.9953, 0.6625], ["N", 0.6802, 0.8417, 0.6663], ["O", 0.8309, 0.6631, 0.9651], ["Zr", 0.6758, 0.6806, 0.6971], ["O", 0.4496, 0.7734, 0.9054], ["O", 0.9101, 0.923, 0.8505], ["O", 0.5851, 0.7991, 0.8371], ["Zr", 0.1436, 0.0052, 0.9288], ["O", 0.9887, 0.4969, 0.6622], ["N", 0.2369, 0.4187, 0.9106], ["Zr", 0.3537, 0.9831, 0.7548], ["O", 0.6861, 0.4186, 0.7774], ["O", 0.5031, 0.0039, 0.6615], ["Ti", 0.0044, 0.3447, 0.7454], ["O", 0.4834, 0.1813, 0.729], ["O", 0.0744, 0.1857, 0.8122], ["Ti", 0.6562, 0.2746, 0.7526], ["O", 0.6443, 0.5618, 0.8303], ["N", 0.8306, 0.1559, 0.96], ["O", 0.1687, 0.836, 0.6605], ["N", 0.8569, 0.8441, 0.7198], ["O", 0.0024, 0.8193, 0.9066], ["N", 0.3468, 0.671, 0.6653], ["Zr", 0.0099, 0.7946, 0.7563], ["O", 0.6806, 0.7257, 0.8911], ["O", 0.3477, 0.6815, 0.9614], ["N", 0.6774, 0.8324, 0.9588]]}, "definitions": "The barrier for holes is the channel's valence edge less the insulator's, and that for electrons is the insulator's conduction edge less the channel's. By our own rule, the glass's valence edge passes over one filled level for every 20 anions, which in oxides usually puts it 0.2 to 0.7 eV under the highest, and with nitrogen can put it further. Its conduction edge passes over up to as many empty levels that are spread over fewer than ten atoms.", "run_times": ["r²SCAN and HSE06 on the channel's crystal (8 atoms): 8 s on 16 vCPUs (Intel Xeon).", "melt, quench and vibrations of the glass with PET-MAD, 6 runs (99 atoms): 1,753 to 3,005 s each on 4 vCPUs (AMD EPYC).", "r²SCAN relaxation of the glass in the DFT code, 6 runs (99 atoms): 328 to 1,678 s each on 16 vCPUs (Intel Xeon).", "levels of the glass in the DFT code, once with HSE06 and twice with dielectric-dependent PBE0, 6 runs (99 atoms): 212 to 726 s each on 16 vCPUs (AMD EPYC, Intel Xeon).", "melt and quench of the insulator on the channel with PET-MAD, 10 runs (275 atoms): 1,166 to 2,054 s each on 16 vCPUs (AMD EPYC, Intel Xeon).", "r²SCAN relaxation of the stack in the DFT code, 10 runs (371 atoms): 227 to 469 s each on 16 vCPUs (AMD EPYC, Intel Xeon)."]}